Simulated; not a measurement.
{"formula": "CuMg14ZnO16", "space_group": "Pmmm", "property": "band gap", "method": {"name": "HSE06, without phonons or spin–orbit coupling", "program": "dft", "known_error": "In our tests on nine magnetic oxides of copper, HSE06's gap was always wider than the measured one, by 1.4 eV on average."}, "notes": ["Excitations within a partly filled d shell can absorb light far below this gap.", "The remaining notes are on the crystal's structure and ground state.", "r²SCAN can choose the wrong magnetic order, or give one to a crystal that really has none."], "values": {"band_gap_eV": 3.05, "gap_type": null, "least_direct_gap_eV": null, "sizes_of_the_largest_moments_within_atomic_spheres_μB": {"Cu": 0.74}}, "structure": {"cell": {"a": 4.199, "b": 8.372, "c": 8.491}, "sites": [["Cu", "1a", 0, 0, 0], ["Mg", "1c", 0, 0, 0.5], ["Mg", "1g", 0, 0.5, 0.5], ["Mg", "2o", 0.5, 0.2474, 0], ["Mg", "2p", 0.5, 0.2498, 0.5], ["Mg", "2s", 0.5, 0, 0.251], ["Mg", "2t", 0.5, 0.5, 0.2497], ["Mg", "4u", 0, 0.2474, 0.2508], ["Zn", "1e", 0, 0.5, 0], ["O", "1b", 0.5, 0, 0], ["O", "1d", 0.5, 0, 0.5], ["O", "1f", 0.5, 0.5, 0], ["O", "1h", 0.5, 0.5, 0.5], ["O", "2m", 0, 0.2416, 0], ["O", "2n", 0, 0.2526, 0.5], ["O", "2q", 0, 0, 0.261], ["O", "2r", 0, 0.5, 0.2496], ["O", "4v", 0.5, 0.2503, 0.2486]], "relaxed_in": "r²SCAN", "starting_structure": "a calculated one from the Materials Project"}, "ground_state": {"method": "r²SCAN", "program": "dft", "energy_above_hull_meV_per_atom": 20, "band_gap_eV": 0.54, "magnetic_order": "antiferromagnetic"}, "notes_on_the_results": {"notes": ["Whether the gap is direct is left open, since the calculated cell, of 64 atoms, is nearly 32 copies of a smaller one, whose bands it folds together."]}, "run_times": {"this_property": ["HSE06 single point with band energies (64 atoms, 2×2×2 k-mesh, bands at 2 k-points, spin-polarised): 53 s on 32 vCPUs (AMD EPYC)."]}}